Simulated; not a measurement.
{"formula": "LuVO4", "space_group": "I4_1/amd", "property": "vacancy", "of": {"defect": "Lu vacancy", "charge": 0, "ends_as": "another defect, in which one V atom has left its own site and ends 0.9 Å from the empty one"}, "method": {"name": "r²SCAN supercell, relaxed in a fixed cell", "program": "dft", "known_error": "In 25 pure metals the vacancy's energy was 0.3 eV from the measured one on average and up to 1.1 eV off, and five vacancies other than O's in compounds with a gap were 0.2 to 1.1 eV too low; no alloy or metallic compound was checked, and of magnetic compounds only two oxides, whose O vacancies were 0.3 and 0.9 eV too high."}, "notes": ["Those differ slightly, which adds to the error of any difference between the runs, and can by itself fail a check.", "It is in a supercell of 96 atoms that repeats every 11.7 Å.", "In the compound the chemical potential of Lu is at most its element's, and wherever it is lower, the vacancy costs less by as much.", "Only the neutral defect was calculated, though in a crystal with a gap a charged one may cost less.", "The remaining notes are on the crystal's structure and ground state.", "In our tests on thirteen oxides of pentavalent V, the gap in r²SCAN was from 13% narrower than the measured one to 30% wider, and more often wider."], "values": {"formation_energy_with_its_atom_put_in_its_element_eV": 14.87, "the_same_with_no_atom_moved_eV": 17.11, "element_as": "hcp Lu (space group P6_3/mmc, ferromagnetic in r²SCAN, unlike the real metal; the moments lower that metal by about 25 meV per Lu atom)", "change_of_net_moment_muB": 1.0}, "structure": {"origin_choice": 2, "cell": {"a": 7.016, "c": 6.215}, "sites": [["Lu", "4a", 0, 0.75, 0.125], ["V", "4b", 0, 0.25, 0.375], ["O", "16h", 0, 0.0631, 0.1996]], "relaxed_in": "r²SCAN", "starting_structure": "a measured one from the Crystallography Open Database"}, "ground_state": {"method": "r²SCAN", "program": "dft", "energy_above_hull_meV_per_atom": 0, "magnetic_order": "none"}, "notes_on_the_results": {"notes": ["Relaxing moves the nearest atoms: 8 O by between 0.25 Å inwards and 0.14 Å outwards. The distances that shorten by 0.4 Å or more, to under 3.6 Å, are 2 O–V from 3.44 to 1.96 Å, 1 O–O from 2.62 to 1.32 Å, 2 V–V from 3.84 to 3.38 Å, 2 O–V from 4.19 to 2.61 Å and 2 O–V from 5.29 to 3.36 Å. Further out, 1 V and 2 O move by 0.6 to 2.2 Å.", "The crystal's gap in r²SCAN is 3.32 eV, and the vacancy leaves 3.0 electrons in it, about 0.4 eV above the valence band, and 1.0 electrons in it, about 1.2 eV above the valence band, and 1.0 electrons in it, about 1.6 eV above the valence band. Its empty levels lie down to about 0.3 eV under the conduction band, and further filled levels lie up to about 0.2 eV above the valence band.", "One Lu lies 7.0 Å away, about as far as the supercell reaches, yet its bond to one O, which is 4.8 Å from the defect, goes from 2.24 to 2.42 Å. So the distortion may be that of the defect and its copies together, and a lone one's may differ. Those distances are from the nearer of the moved atom's old and new sites. A learned potential (PET-OMat) gave DFT its first guess. It also pushed the atoms around this vacancy to look for other minima, and the lowest that it reached in that way led DFT to a higher form. Four further starting structures for DFT had a new bond between two of the vacancy's anions. Those gave no clearly lower form. The potential also relaxed nearby atoms of other elements into the empty site. Only its lowest result was a further starting structure for DFT, with one V moved in from 3.1 Å away. That led to the lowest form, in which that V ends 0.9 Å from the site. A form with the site still empty could persist behind a barrier, which wasn't calculated. Such a search can miss a still lower form. Also relaxed: the same site from a pushed guess, 1.07 eV higher (its largest move is O's 0.97 Å and its shortest new contact is O–O at 1.43 Å); the same site from a starting structure with bonded anions, 1.66 eV higher (its largest move is O's 1.02 Å, its shortest new contact is O–O at 1.32 Å and its highest filled level lies about 0.3 eV above the valence band); the same site from its first guess, 1.76 eV higher (its largest move is O's 0.15 Å); the same site from a starting structure with bonded anions, 2.26 eV higher; the same site from a starting structure with bonded anions, 3.02 eV higher. Part of that comparison is only on the relaxation's coarser k-points."]}, "run_times": {"this_property": ["The learned potential PET-OMat, relaxations of a supercell with a vacancy (95 atoms, 1 defect position): 1.9 min on 16 vCPUs (Intel Xeon).", "r²SCAN relaxation in a fixed cell, 12 runs (95 atoms, 4 k-points): from 43 s (5 steps) to 3.8 min (spin-polarised, 10 steps) on 16 vCPUs (AMD EPYC), summing to 22 min.", "r²SCAN relaxation in a fixed cell, 3 runs (4 k-points): from 2.5 min (95 atoms, 9 steps) to 9.3 min (96 atoms, 7 steps) on 4 vCPUs (Intel Xeon), summing to 21 min.", "r²SCAN single point, 16 runs (95 atoms, spin-polarised): from 39 s (4 k-points) to 5.8 min (3×3×3 k-mesh) on 16 vCPUs (AMD EPYC), summing to 21 min.", "r²SCAN single point, 8 runs: from 7 s (12 atoms, 32 k-points) to 12 min (95 atoms, 3×3×3 k-mesh, spin-polarised) on 4 vCPUs, summing to 35 min.", "r²SCAN single point (95 atoms, 4 k-points, spin-polarised): 6.2 min on 16 vCPUs (AMD EPYC).", "Together these used 18 vCPU-hours.", "Its runs, timed or not, include those on the perfect crystal, but not any shared ones behind its element's energy.", "Besides those, the learned potential PET-OMat, relaxations with an atom of another element moved into the empty site: 7 min on 16 vCPUs (AMD EPYC), for 64 vacancies at once."]}}